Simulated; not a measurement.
{"formula": "AlS", "space_group": "R-3m", "property": "refractive index and optical absorption", "method": {"name": "r²SCAN+rVV10 by independent particles, moved to HSE06's gap, without excitons, local fields, phonons or spin–orbit coupling", "program": "dft", "known_error": "In our tests on 54 crystals with direct gaps over 1.2 eV, it missed the refractive index measured below the gap by 3% on average, while Abbe numbers were about a quarter too high, and absorption near the edge was often only half the measured."}, "notes": ["Local fields would lower the index and the absorption most for light polarised perpendicular to its layers. In our tests on four layered semiconductors, that index less the one within the layers was 0.2 to 0.6 too high, so a large birefringence may be half the real one, and a small one many times too small or of the wrong sign.", "The onsets share the error of HSE06's gap. In our tests on 150 semiconductors to which it gave 1 to 4 eV, HSE06 missed the measured gap by 0.3 eV on average, and was up to about 1 eV too narrow in ionic ones.", "Coordinates of k are in the reciprocal axes of the conventional cell.", "The remaining notes are on the crystal's structure and ground state.", "The gap in r²SCAN+rVV10 is typically 20 to 30% too narrow, by our tests."], "caution": "Some of these results are doubtful; see the notes after them.", "values": {"refractive_index_at_long_wavelengths": 2.33, "electronic_permittivity": 5.41, "refractive_index_at_589_nm": 2.45, "refractive_index_at_589_nm_by_polarisation": {"across c": 2.49, "along c": 2.37}, "birefringence_at_long_wavelengths": 0.097, "birefringence_at_589_nm": 0.119, "abbe_number": null, "onset_of_direct_absorption_at_1_per_μm_eV": 3.27, "onset_above_band_gap_eV": 1.15, "onset_of_direct_absorption_at_10_per_μm_eV": 3.65, "direct_absorption_at_589_nm_per_μm": 0, "efficiency_of_an_ideal_solar_cell_0.5_μm_thick_by_direct_absorption_percent": 1.4}, "structure": {"cell": {"a": 3.574, "c": 23.762}, "sites": [["Al", "6c", 0, 0, 0.0544], ["S", "6c", 0, 0, 0.235]], "relaxed_in": "r²SCAN+rVV10", "starting_structure": "a calculated one from the Alexandria database"}, "ground_state": {"method": "r²SCAN+rVV10", "program": "dft", "energy_above_hull_meV_per_atom": 48, "magnetic_order": "none"}, "notes_on_the_results": {"notes": ["Every transition is moved up by 0.48 eV, which makes the least direct gap 3.26 eV, as in HSE06. The band gap in HSE06 is 2.12 eV, and without phonons nothing is absorbed between the two.", "The transition across r²SCAN+rVV10's least direct gap, at a point near k = (0, 0.4, 0.54), is weak: its Kane energy 2|p|²/m is 0.56 eV, as a mean over polarisations (0.78 across c and 0.12 along c). The first transition at that point whose mean Kane energy is 1 eV or more lies 1.75 eV higher.", "Some polarisation reaches 1 per μm at 3.26 eV, and at 3.35 eV all of them do, a spread of 0.08 eV. By axis, it is first reached at 3.26 eV across c and 3.35 eV along c.", "Up to 10 eV, the mean ε₂, smoothed by 0.1 eV, has peaks of 3.1 at 4.1 eV and 13 at 6.9 eV.", "The mean index rises by 0.1039 from 656 to 486 nm, for an Abbe number of 14.0, which doesn't count, since with phonons the crystal would absorb some of that light across its indirect gap.", "Sunlight (AM1.5G) offers 12.1 mA/cm² above the band gap of 2.12 eV, of which a film 500 nm thick on a mirror, with no reflection at its front, absorbs 0.9 by direct transitions. With only the radiative loss of a perfect absorber with that gap, a film's efficiency would be 1.4%. With so indirect a gap a real film also absorbs with a phonon's help, as silicon does, and could be far more efficient.", "The remaining notes are on the crystal's structure and ground state.", "Another structure of this formula, one built by analogy with a form of GaS, in space group P6_3/mmc, lies 8 meV per atom below the crystal."]}, "run_times": {"this_property": ["HSE06 single point with band energies (4 atoms, 100 k-points, bands at 2 k-points): 8 s on 16 vCPUs (AMD EPYC).", "r²SCAN+rVV10 single point with independent-particle optics (4 atoms, 242 k-points, 121-point k-mesh for the optics, 27 bands, k·p interpolation between the k-points): 15 s on 4 vCPUs (AMD EPYC).", "r²SCAN+rVV10 single point with independent-particle optics (4 atoms, 242 k-points, 1 k-point for the optics, 9 empty bands): 8 s on 4 vCPUs (AMD EPYC).", "Together these used 3.7 vCPU-minutes."]}}